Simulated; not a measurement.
{"formula": "Y4OsBr4", "space_group": "C2/c", "property": "refractive index and optical absorption", "method": {"name": "r²SCAN+rVV10 by independent particles, moved to HSE06's gap, without excitons, local fields, phonons or spin–orbit coupling", "program": "dft", "known_error": "In our tests on 54 crystals with direct gaps over 1.2 eV, it missed the refractive index measured below the gap by 3% on average, while Abbe numbers were about a quarter too high, and absorption near the edge was often only half the measured."}, "notes": ["If p, d or f levels of Os form a band edge, spin–orbit coupling mixes them, which can brighten a weak or forbidden transition, though not one that parity forbids.", "The onsets share the error of HSE06's gap. In our tests on 13 compounds of Ru, Rh or Os without moments, to which it gave under 2.3 eV, HSE06's gap was always wider than the measured one, by 0.35 eV on average.", "Coordinates of k are in the reciprocal axes of the conventional cell.", "The remaining notes are on the crystal's structure and ground state.", "With spin–orbit coupling a gap in r²SCAN+rVV10 is usually too narrow, so it needn't be nearer the real one than the gap without."], "caution": "Some of these results are doubtful; see the notes after them.", "values": {"refractive_index_at_long_wavelengths": 2.89, "electronic_permittivity": 8.34, "refractive_index_at_589_nm": 3.62, "refractive_index_at_589_nm_by_polarisation": {"along b": 3.17, "nearly perpendicular to the bc plane": 3.37, "at 5° from c": 4.26}, "birefringence_at_long_wavelengths": 0.117, "birefringence_at_589_nm": 1.096, "abbe_number": null, "onset_of_direct_absorption_at_1_per_μm_eV": 1.5, "onset_above_band_gap_eV": 0.2, "onset_of_direct_absorption_at_10_per_μm_eV": 1.87, "direct_absorption_at_589_nm_per_μm": 16, "efficiency_of_an_ideal_solar_cell_0.5_μm_thick_by_direct_absorption_percent": 28.1}, "structure": {"cell": {"a": 12.519, "b": 12.398, "c": 6.568, "beta": 90.88}, "sites": [["Y", "8f", 0.0764, 0.1763, 0.4899], ["Y", "8f", 0.1751, 0.0763, 0.0101], ["Os", "4e", 0, 0.9945, 0.25], ["Br", "8f", 0.1184, 0.3045, 0.0947], ["Br", "8f", 0.1933, 0.388, 0.5964]], "relaxed_in": "r²SCAN+rVV10", "starting_structure": "a calculated one from the Materials Project"}, "ground_state": {"method": "r²SCAN+rVV10", "program": "dft", "energy_above_hull_meV_per_atom": 0, "magnetic_order": "none"}, "notes_on_the_results": {"notes": ["Every transition is moved up by 0.40 eV, which makes the least direct gap 1.32 eV, as in HSE06. The band gap in HSE06 is 1.30 eV, and without phonons nothing is absorbed between the two.", "The transition across r²SCAN+rVV10's least direct gap, at a point near k = (0.47, 0, 0), is forbidden or nearly so: its Kane energy 2|p|²/m is under 0.01 eV. The first transition at that point whose mean Kane energy is 1 eV or more lies 0.98 eV higher.", "The polarisations' onsets lie close together: their spread, from where one reaches 1 per μm to where all do, is 0.06 eV.", "Up to 8 eV, the mean ε₂, smoothed, has peaks of 8.9 at 2.4 eV and 8.7 at 3.8 eV.", "Light of 589 nm lies above the direct gap, so the index there is the real part of a complex one, which we haven't tested and which can change fast with the wavelength. The mean index doesn't rise from 656 nm to 486, where it is 3.53 and 2.86, so it has no Abbe number.", "Sunlight (AM1.5G) offers 35.8 mA/cm² above the band gap of 1.30 eV, of which a film 500 nm thick on a mirror, with no reflection at its front, absorbs 30.4. With only the radiative loss of a perfect absorber with that gap, a film's efficiency would be 28.1%.", "Spin–orbit coupling, which is left out, narrows the least direct gap by 0.11 eV, and may move the onsets by as much.", "The remaining notes are on the crystal's structure and ground state.", "At its size, the gap in r²SCAN+rVV10 is typically 20 to 40% too narrow, by our tests, and can be under half the real one."]}, "run_times": {"this_property": ["HSE06 single point with band energies (18 atoms, 36 k-points, bands at 6 k-points): 37 s on 32 vCPUs (AMD EPYC).", "HSE06 single point (18 atoms, 36 k-points): 1.8 min on 32 vCPUs (AMD EPYC).", "r²SCAN+rVV10 single point with independent-particle optics, 2 runs (18 atoms, 64 k-points): 27 s (1 k-point for the optics, 78 empty bands) and 8.9 min (141 empty bands) on 16 vCPUs (AMD EPYC).", "Together these used 3.8 vCPU-hours."]}}